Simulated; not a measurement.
{"title": "The residual resistivity of Ti (hcp) with B between the sites, 12.0 for each 100 of all its sites", "composition, at.%": {"Ti": 89.3, "B": 10.7}, "the perfect crystal": "Ti (hcp), P6_3/mmc (194)", "series": ["The residual resistivity of Ti (hcp) with B between the sites", "The residual resistivity of Ti (hcp) with defects, about 12 for each 100 of all the crystal's sites", "The residual resistivity of conductors with B between the sites, about 12 for each 100 of all the crystal's sites"], "method": "The Kubo–Greenwood formula, summed by our own script on the levels and velocities of plane-wave PAW DFT in VASP 6.6.1, in r²SCAN, PBEsol and LDA, all on structures that PBEsol relaxed at 520 eV on 2×2×2 k-points. Each method has one self-consistent run on each cell, on 8 other inequivalent k-points, at 400 eV, with a Gaussian smearing of 0.1 eV and the PBE PAW datasets B and Ti_pv. The runs have no spin, and no moments were tried. A periodic cell conducts perfectly by itself, so each one's conductivity, as a mean over directions, was summed with an added scattering rate η of 0.1 to 0.5 eV (a Lorentzian's half width), and fitted to 1/(ρ + aη) + cη. The result is the cells' mean ρ, and the extrapolation is our own. The atoms are at rest, so it leaves out phonons, as well as grain boundaries, surfaces, spin–orbit coupling and localisation beyond the cell.", "structures found by": "Three supercells of different shapes each had 192 Ti sites. In each, 23 B atoms were put at random, but at least 2.45 Å apart, on images of one place. That place is the lowest that the learned potential PET-MAD found for a lone one, by relaxing it from 4 holes and points between neighbours. Each cell was shaken and relaxed on PET-MAD, and PBEsol then relaxed its atoms and its cell. The disorder is frozen in, and wasn't annealed. We didn't calculate whether the crystal would hold so much, or would hold it in this form, so a real film may instead have other defects, clusters or a second phase.", "our tests": "We compared about 680 of our results with about 3 defects for each 100 sites, in PBEsol, with the dilute limit by another method and program, which they needn't match exactly. In hosts with ample carriers, about 530 defects with no spin gave a median of 0.99 times that limit, with four fifths between 0.78 and 1.22 times, and all between 0.3 and 2.5. Another 70 weak scatterers, whose limit is under 5 µΩ·cm, gave 0.8 to 2.3 times, and 34 that were run with spin 0.2 to 1.9. In semimetals and other hosts with few carriers, 46 gave 0.1 to 3.3 times. That leaves out the cases that we call unresolved and ten whose guests lay in another place, and no larger amount was compared. The functionals share these errors, so their spread is no bound on them.", "lab check": "This method narrowly passed its lab check on crystals. r²SCAN (or PBEsol, for three with moments) was off by a factor of 1.32 on average, where our limit for passing is 1.35, against the measured residual resistivities of 21 crystals with 2 to 26% of vacancies or solutes. It gave 0.6 to 1.3 times the measured value, but 3.5 times for one nitride whose perfect crystal is unstable. It put in the right order all ten pairs that differ only in amount, and whose measured values differ by over 20%. None had interstitials or exchanged atoms, and none was of NiAl, TiN, Ru, Mo, Rh or Ir.", "doubts": ["Some of these results are doubtful; see the notes after them."], "results": {"r²SCAN": {"the residual resistivity, in µΩ·cm": 189, "the same from each cell alone, µΩ·cm": [190, 184, 192], "the same from η of 0.2 to 0.6 eV, µΩ·cm": 187, "the same for the perfect crystal, which should give zero, µΩ·cm": 4.4, "states at the Fermi level, per eV and atom": 1.0, "the perfect crystal's states there": 0.77}, "PBEsol": {"the residual resistivity, in µΩ·cm": 165, "the same from each cell alone, µΩ·cm": [166, 162, 168], "the same from η of 0.2 to 0.6 eV, µΩ·cm": 164, "the same for the perfect crystal, which should give zero, µΩ·cm": 6.5, "states at the Fermi level, per eV and atom": 1.2, "the perfect crystal's states there": 0.94}, "LDA": {"the residual resistivity, in µΩ·cm": 159, "the same from each cell alone, µΩ·cm": [159, 156, 162], "the same from η of 0.2 to 0.6 eV, µΩ·cm": 157, "the same for the perfect crystal, which should give zero, µΩ·cm": 6.9, "states at the Fermi level, per eV and atom": 1.2, "the perfect crystal's states there": 0.99}}, "the methods' range, as % of their mean": 18, "the resistivity over the number of defects for each 100 of all the sites, µΩ·cm": {"r²SCAN": 16, "PBEsol": 14, "LDA": 13}, "each element's rough share of the states at the Fermi level within the atoms' spheres, in r²SCAN, %": {"Ti": 99, "B": 1}, "the relaxed cells, in PBEsol": {"density, g/cm³": 4.67, "the perfect crystal's density, g/cm³": 4.75, "swelling over the perfect crystal with as many sites, % by volume (unsure by 0.5 points or more)": 4.4, "a guest's mean number of host atoms within 1.25 times its distance from the second nearest": {"Ti": 7.2}, "the largest principal strain of any cell against the perfect crystal, at equal volumes, % (unsure by up to 2 points)": 3.3, "rms move of the atoms from their sites, Å": 0.38, "shortest and typical distance from an atom of the first element to the nearest of the second, Å": {"B–B": [2.69, 3.5], "B–Ti": [2.1, 2.17], "Ti–Ti": [2.43, 2.7]}}, "the first cell": {"vectors, Å": [[11.565, -0.055, 9.528], [-5.832, -10.031, 9.65], [5.902, -10.043, -9.62]], "atoms, Å": [["B", 10.12, -7.41, 6.96], ["B", 0.08, -10.21, 7.27], ["B", 2.47, -14.51, -2.28], ["B", 8.63, -5.45, 4.6], ["B", 7.52, -8.07, 7.14], ["B", 14.99, -9.75, -0.23], ["B", 11.28, -14.38, 2.44], ["B", -2.3, -10.04, 4.87], ["B", 10.01, -12.9, -0.1], ["B", 9.93, -2.84, 11.96], ["B", 5.51, -9.52, -2.42], ["B", 10.5, -13.1, 9.78], ["B", 8.39, -9.55, -4.94], ["B", 1.1, -12.36, 11.85], ["B", 3.43, -9.99, 4.78], ["B", 6.72, -12.51, 2.6], ["B", 4.08, -12.91, 5.07], ["B", -1.59, -7.01, 4.57], ["B", 11.02, -5.21, 9.59], ["B", 4.09, -12.1, -0.07], ["B", 0.73, -7.66, 2.31], ["B", -3.93, -12.42, 7.28], ["B", 6.94, -7.92, 16.72], ["Ti", 1.48, -16.01, 1.4], ["Ti", 2.9, -16.96, 3.7], ["Ti", 0.39, -13.12, 1.97], ["Ti", 1.97, -14.33, 3.98], ["Ti", 0.03, -13.5, 5.89], ["Ti", 1.12, -14.51, 8.46], ["Ti", -1.67, -11.25, 6.55], ["Ti", 0.21, -11.88, 8.64], ["Ti", -2.81, -8.23, 6.01], ["Ti", -1.37, -9.2, 8.59], ["Ti", 3.11, -18.45, 1.23], ["Ti", 4.44, -19.25, 3.55], ["Ti", 4.36, -15.59, 5.87], ["Ti", 5.8, -16.75, 8.26], ["Ti", 3.01, -13.55, 1.31], ["Ti", 4.73, -14.0, 3.31], ["Ti", 2.73, -13.49, 6.65], ["Ti", 4.48, -14.26, 8.51], ["Ti", 2.05, -11.03, 0.81], ["Ti", 2.77, -11.83, 3.62], ["Ti", 1.62, -10.99, 5.98], ["Ti", 2.97, -11.6, 8.62], ["Ti", 1.58, -10.61, 10.71], ["Ti", 2.83, -11.76, 13.15], ["Ti", -0.07, -9.0, 0.73], ["Ti", 1.53, -9.42, 3.45], ["Ti", -0.16, -8.62, 5.83], ["Ti", 1.46, -9.02, 8.45], ["Ti", 0.03, -8.25, 10.84], ["Ti", 1.35, -9.21, 13.16], ["Ti", -1.62, -5.67, 6.3], ["Ti", -0.04, -6.61, 8.46], ["Ti", 4.4, -15.99, 1.32], ["Ti", 5.88, -16.76, 3.69], ["Ti", 3.17, -13.26, -4.01], ["Ti", 4.4, -14.18, -1.16], ["Ti", 7.43, -15.87, 6.12], ["Ti", 8.79, -16.96, 8.51], ["Ti", 5.89, -13.48, 0.84], ["Ti", 7.29, -14.29, 3.83], ["Ti", 5.91, -13.4, 6.23], ["Ti", 7.29, -14.36, 8.55], ["Ti", 5.73, -13.4, 10.89], ["Ti", 7.09, -14.4, 13.22], ["Ti", 4.4, -10.93, -3.71], ["Ti", 5.91, -11.63, -1.32], ["Ti", 4.76, -11.2, 1.8], ["Ti", 5.67, -11.41, 4.3], ["Ti", 4.38, -10.98, 6.47], ["Ti", 5.93, -11.87, 8.6], ["Ti", 4.43, -10.87, 10.85], ["Ti", 5.75, -11.63, 13.27], ["Ti", 3.36, -8.51, -3.4], ["Ti", 4.2, -9.69, -0.63], ["Ti", 2.63, -8.35, 1.07], ["Ti", 4.4, -8.91, 3.17], ["Ti", 2.7, -8.27, 6.02], ["Ti", 4.25, -9.17, 8.58], ["Ti", 2.88, -8.19, 10.84], ["Ti", 4.13, -9.29, 13.1], ["Ti", 8.63, -18.47, 5.88], ["Ti", 10.55, -19.15, 7.82], ["Ti", 1.45, -5.87, 1.17], ["Ti", 2.9, -6.78, 3.47], ["Ti", 1.68, -5.66, 6.28], ["Ti", 2.97, -6.71, 8.41], ["Ti", 7.23, -15.85, 1.27], ["Ti", 8.72, -16.75, 3.57], ["Ti", 0.14, -3.43, 1.33], ["Ti", 1.63, -4.13, 3.76], ["Ti", 6.06, -13.47, -3.51], ["Ti", 7.72, -14.13, -1.0], ["Ti", 10.24, -15.55, 10.55], ["Ti", -0.02, -16.6, 3.47], ["Ti", 8.5, -13.14, 6.21], ["Ti", 10.02, -14.32, 7.98], ["Ti", 8.58, -13.45, 10.89], ["Ti", -1.45, -14.22, 3.62], ["Ti", 7.39, -10.92, 1.11], ["Ti", 8.54, -11.65, 3.77], ["Ti", 7.46, -10.48, 6.29], ["Ti", 8.74, -11.79, 8.63], ["Ti", 7.19, -11.07, 10.95], ["Ti", 8.53, -11.9, 13.29], ["Ti", 7.2, -10.58, 15.68], ["Ti", -2.74, -11.79, 8.96], ["Ti", 6.24, -8.36, -4.16], ["Ti", 7.43, -9.16, -1.35], ["Ti", 6.07, -8.42, 1.06], ["Ti", 7.21, -9.2, 3.39], ["Ti", 5.58, -8.49, 5.81], ["Ti", 6.98, -9.4, 8.79], ["Ti", 5.68, -8.2, 10.97], ["Ti", 7.41, -9.36, 13.05], ["Ti", 5.77, -8.36, 14.97], ["Ti", -4.24, -9.31, 8.79], ["Ti", 4.5, -5.97, -3.71], ["Ti", 5.63, -7.16, -1.5], ["Ti", 4.4, -6.14, 1.1], ["Ti", 6.05, -6.65, 3.59], ["Ti", 4.36, -5.99, 5.81], ["Ti", 5.86, -6.89, 8.35], ["Ti", 4.24, -5.61, 10.58], ["Ti", 5.56, -6.36, 13.07], ["Ti", 10.12, -16.22, 5.96], ["Ti", 11.57, -16.6, 8.33], ["Ti", -2.85, -13.68, 5.88], ["Ti", 4.22, -4.29, -1.32], ["Ti", 2.92, -3.59, 1.24], ["Ti", 4.35, -4.24, 3.52], ["Ti", 3.05, -3.19, 5.99], ["Ti", 4.53, -4.39, 8.04], ["Ti", 8.93, -13.4, 1.72], ["Ti", 10.05, -14.18, 4.26], ["Ti", 1.54, -1.04, 1.31], ["Ti", 2.9, -1.59, 3.63], ["Ti", 7.23, -10.88, -3.59], ["Ti", 8.74, -11.57, -1.29], ["Ti", -0.28, -18.28, 0.92], ["Ti", 7.07, -9.15, -6.6], ["Ti", 12.03, -13.46, 6.18], ["Ti", 1.04, -14.11, -0.57], ["Ti", 10.34, -10.93, 1.04], ["Ti", 11.53, -12.01, 3.4], ["Ti", 10.3, -11.13, 5.87], ["Ti", 11.49, -11.62, 8.41], ["Ti", 9.95, -11.1, 11.01], ["Ti", -0.33, -11.36, 4.12], ["Ti", 9.0, -8.07, -3.45], ["Ti", 10.32, -9.17, -1.26], ["Ti", 8.87, -8.57, 1.0], ["Ti", 10.26, -9.42, 3.45], ["Ti", 8.81, -8.08, 5.36], ["Ti", 9.71, -9.28, 7.97], ["Ti", 8.66, -8.5, 10.61], ["Ti", -1.32, -8.83, 3.25], ["Ti", 1.47, -15.93, 6.13], ["Ti", 8.79, -6.56, -1.22], ["Ti", 7.18, -5.98, 1.01], ["Ti", 8.78, -6.85, 2.99], ["Ti", 7.2, -5.97, 6.14], ["Ti", 8.82, -6.58, 8.55], ["Ti", 7.0, -5.77, 10.7], ["Ti", 8.19, -6.79, 12.92], ["Ti", 12.98, -15.99, 5.88], ["Ti", 2.82, -16.61, -1.09], ["Ti", 5.62, -3.59, 1.04], ["Ti", 7.22, -4.19, 3.39], ["Ti", 5.88, -3.48, 5.85], ["Ti", 7.28, -4.15, 8.18], ["Ti", 12.0, -13.16, 0.83], ["Ti", 13.36, -14.16, 3.24], ["Ti", -1.2, -10.94, 11.04], ["Ti", 5.67, -1.68, 3.85], ["Ti", 10.04, -10.67, -3.65], ["Ti", 11.58, -11.73, -1.44], ["Ti", 13.07, -10.96, 5.62], ["Ti", 2.62, -12.08, -1.74], ["Ti", 11.67, -8.34, 1.08], ["Ti", 13.03, -9.18, 3.5], ["Ti", 11.69, -8.48, 5.86], ["Ti", 1.58, -9.4, -1.45], ["Ti", 10.31, -5.89, 1.01], ["Ti", 11.6, -6.85, 3.44], ["Ti", 10.49, -5.68, 5.78], ["Ti", 11.69, -6.92, 8.35], ["Ti", 10.32, -6.44, 11.27], ["Ti", 0.41, -6.53, 4.13], ["Ti", 2.69, -13.44, 10.61], ["Ti", 10.06, -4.17, 3.39], ["Ti", 8.69, -3.42, 5.74], ["Ti", 10.12, -4.03, 7.97], ["Ti", 8.98, -3.88, 10.33], ["Ti", -1.27, -4.42, 3.83], ["Ti", 7.25, -0.84, 5.88], ["Ti", 8.63, -1.64, 8.21], ["Ti", 13.19, -10.73, 0.95], ["Ti", 14.43, -11.61, 3.33], ["Ti", 5.87, -18.44, 5.94], ["Ti", 13.12, -9.24, -1.39], ["Ti", 14.5, -8.31, 1.34], ["Ti", 4.35, -9.21, -6.04], ["Ti", 7.27, -15.95, 10.81], ["Ti", 14.58, -6.68, 3.51], ["Ti", 13.18, -6.14, 5.85], ["Ti", 2.9, -6.75, -1.3], ["Ti", 11.72, -3.19, 5.88], ["Ti", 1.31, -4.28, -1.22], ["Ti", 4.26, -10.96, 15.51], ["Ti", 11.69, -1.7, 8.38], ["Ti", 16.23, -11.01, 1.13], ["Ti", 5.82, -11.78, -5.95]]}, "notes_on_the_results": {"doubts": ["In the relaxation up to 14% of a cell's atoms on sites moved by over 0.6 Å, so the lattice has partly rebuilt itself, and the name says only how it began.", "A cell changed its shape by 3%, which a film's surroundings might not allow."]}, "run_times": ["relaxations with the learned potential PET-MAD, and not DFT, 5 runs (57 to 215 atoms): 30 to 57 s each on 4 vCPUs (AMD EPYC, Intel Xeon).", "PBEsol relaxation, in VASP, 8 runs (192 to 215 atoms): 884 to 21,827 s each on 32 vCPUs (AMD EPYC, Intel Xeon).", "r²SCAN single point with optical matrix elements, in VASP, 6 runs (192 to 215 atoms): 3,721 to 10,291 s each on 32 vCPUs (AMD EPYC, Intel Xeon).", "PBEsol single point with optical matrix elements, in VASP, 6 runs (192 to 215 atoms): 2,459 to 6,724 s each on 32 vCPUs (AMD EPYC, Intel Xeon).", "LDA single point with optical matrix elements, in VASP, 6 runs (192 to 215 atoms): 2,189 to 5,153 s each on 32 vCPUs (AMD EPYC, Intel Xeon)."]}